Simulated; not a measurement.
{"formula": "YAlSe3", "space_group": "Cm", "property": "Bader charges", "method": {"name": "r²SCAN+rVV10, with Bader's analysis of the density", "program": "our DFT code", "known_error": "In our tests on over 100 crystals, our DFT code's and VASP's mean charges of an element differed by 0.01 e in the median, and by about 0.3 e at most, in perchlorates, where our DFT code's match a calculation with all the electrons."}, "notes": ["Sites are numbered by element in the order of the structure's list, and are given only where an element's atoms differ by 0.05 e or more.", "A Bader charge is not an oxidation state: in a salt it's usually smaller, and in an alloy it also counts how the atoms share the space.", "Our own script averages the atoms' charges, and gives any maximum of the density on a bond between two like atoms of a non-metal or metalloid to those atoms.", "The remaining notes are on the crystal's structure and ground state.", "The gap in r²SCAN+rVV10 is typically 20 to 30% too narrow, by our tests."], "caution": "The crystal's structure or ground state is in some doubt; see the notes after the results.", "values": {"mean_charges_e": {"Y": 1.95, "Al": 2.22, "Se": -1.39}, "charges_of_unlike_sites_e": {"Se1": -1.39, "Se2": -1.33, "Se3": -1.44, "Se4": -1.44, "Se5": -1.33, "Se6": -1.4}, "mean_basin_volumes_Å3": {"Y": 15.5, "Al": 6.3, "Se": 36.2}}, "structure": {"cell": {"a": 21.001, "b": 3.839, "c": 6.574, "beta": 99.6}, "sites": [["Y", "2a", 0, 0, 0], ["Y", "2a", 0.1408, 0, 0.5755], ["Al", "2a", 0.4343, 0, 0.4286], ["Al", "2a", 0.7072, 0, 0.0727], ["Se", "2a", 0.2494, 0, 0.9222], ["Se", "2a", 0.4197, 0, 0.7745], ["Se", "2a", 0.5434, 0, 0.3461], ["Se", "2a", 0.5974, 0, 0.8756], ["Se", "2a", 0.7212, 0, 0.4352], ["Se", "2a", 0.8911, 0, 0.2347]], "relaxed_in": "r²SCAN+rVV10", "starting_structure": "a calculated one from the Alexandria database"}, "ground_state": {"method": "r²SCAN+rVV10", "program": "our DFT code", "energy_above_hull_meV_per_atom": 34, "magnetic_order": "none"}, "notes_on_the_results": {"notes": ["The remaining notes are on the crystal's structure and ground state.", "Another structure of this formula, one from Alexandria in space group Pm, lies 9 meV per atom below the crystal."]}, "run_times": {"this_property": ["Our DFT code, r²SCAN+rVV10 single point with Bader charges (10 atoms, 160 k-points): 28 s on 16 vCPUs (Intel Xeon)."]}}